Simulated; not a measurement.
{"formula": "ScCuGe", "space_group": "P6_3mc", "property": "orbital make-up of the electronic states", "method": {"name": "r²SCAN, with Löwdin's projections of the states", "program": "our DFT code", "known_error": "In our tests on 61 crystals, our DFT code and VASP agreed within 0.05 eV on a centre and 1 point on a share nine times in ten, but another choice of orbitals often changes a share by 10 to 60% of itself, and typically moves a centre by 0.1 eV, or by 0.3 for an early metal's d and 0.7 for a metal's p."}, "notes": ["Our DFT code projects the states on free atoms' orbitals, made orthogonal by Löwdin's method, and our own script averages over energy, so counts and shares are approximate.", "A shell's centre is the mean energy of the middle 80% of its filled states, over all its element's atoms, and its marks are the means around their 10% and 90% points. Its count includes its share of the bonds, so a formally empty shell has one too.", "Energies are from the Fermi level, and states are counted down to −12 eV, or −17 for Sc 3d, Ge 4s and Ge 4p. A shell may have gaps between its marks, so its centre is a mean and needn't be a level. Weight in a distant band can pull a mark far out, and the centre too.", "Densities of states are of both spins, and are converged to about 5%, except beside narrow peaks and in dips. Those at the Fermi level are averaged over about 0.1 eV, so beside a steep edge they take in its tail.", "The rest of the states lies in shells that aren't named, such as most elements' outer s, or in no orbital, as between the atoms. Most metals' empty p shells aren't projected on, so their neighbours' counts and shares take in part of that weight.", "The d shell of Sc is wide enough to take in part of the neighbours' states, so its weight in the filled states and at the Fermi level can be too high."], "structure": {"cell": {"a": 4.134, "c": 6.603}, "sites": [["Sc", "2a", 0, 0, 0], ["Cu", "2b", "1/3", "2/3", 0.1903], ["Ge", "2b", "1/3", "2/3", 0.7824]], "relaxed_in": "r²SCAN", "starting_structure": "a calculated one from the Alexandria database"}, "values": {"filled_shells": {"Sc 3d": {"electrons_per_atom": 1.9, "centre_eV": -2.63, "lower_mark_eV": -6.8, "upper_mark_eV": -0.8}, "Cu 3d": {"electrons_per_atom": 9.7, "centre_eV": -3.88, "lower_mark_eV": -4.6, "upper_mark_eV": -2.8}, "Ge 4s": {"electrons_per_atom": 1.4, "centre_eV": -9.42, "lower_mark_eV": -10.5, "upper_mark_eV": -5.3}, "Ge 4p": {"electrons_per_atom": 3.5, "centre_eV": -3.29, "lower_mark_eV": -5.6, "upper_mark_eV": -1.3}}, "states_at_the_fermi_level_per_eV_per_atom": 0.12, "mean_states_per_eV_per_atom_in_ranges_from_the_fermi_level": {"−1.5 to 0 eV": 0.33, "−0.3 to 0 eV": 0.072, "0 to 0.3 eV": 0.25, "0 to 1.5 eV": 0.53}, "shares_at_the_fermi_level_percent": {"Sc 3d": 65, "Ge 4p": 14, "Cu 3d": 11, "Ge 4s": 1, "the rest": 9}, "states_at_the_fermi_level_per_eV_per_atom_of_its_element": {"Sc 3d": 0.23, "Cu 3d": 0.04, "Ge 4s": 0.002, "Ge 4p": 0.052}}, "ground_state": {"method": "r²SCAN", "program": "our DFT code", "energy_above_hull_meV_per_atom": 0, "magnetic_order": "none"}, "notes_on_the_results": {"notes": ["Within 1.5 eV of the Fermi level the density of states, per eV and atom and averaged over about 0.1 eV, is highest (0.81) at −1.40 eV. Within 1.5 eV of the Fermi level it is lowest (0.062) at −0.15 eV."]}, "run_times": {"this_property": ["Our DFT code, r²SCAN single point with density of states (6 atoms, 600 k-points, 3,240-point k-mesh for the density of states): 96 s on 4 vCPUs (Intel Xeon)."]}}